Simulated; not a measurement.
{"material": "perovskite SrTiO₃ with 1 Al for Ti and 1 interstitial H in 4 formula units, in the lowest arrangement found, stress-free", "wanted": "its permittivity, soft modes and gap, as a capacitor's dielectric", "series": ["perovskite SrTiO₃ with n times 1 Al for Ti and 1 interstitial H, in the lowest arrangement found, stress-free: the share changes", "perovskite SrTiO₃ with 1 Al for Ti in 4 formula units, made neutral, in the lowest arrangement found, stress-free: what makes it neutral changes", "perovskite SrTiO₃ with 1 M for Ti and 1 interstitial H in 4 formula units, in the lowest arrangement found, stress-free: M changes"], "method": "Plane-wave PAW DFT in VASP 6.6.1 (a patched build, r10), at 0 K and without spin, in a neutral periodic cell, Sr₄Ti₃AlHO₁₂. It has a cutoff of 600 eV, mostly the GW potentials, a correction for Pulay stress, and 16 k-points, moved a quarter of a step off Γ. The learned potential PET-MAD relaxed all 6 distinct arrangements of the added and missing atoms. It then searched for distortions from 190 shaken starts, and PBEsol relaxed its lowest 6 minima and went on from the lowest. The arrangements had two searches, of which the second and longer favoured symmetric ones, and replaced the first only if PBEsol put it 3 meV per formula unit lower. Each functional relaxed the atoms and the lattice itself, and went on downhill wherever a vibration at Γ was unstable, alone or with a strain, whose stiffness was taken from the learned potential. So only distortions with this cell's period were tried. Force constants are by central differences: along all 60 directions in PBEsol, and along the soft and polar ones (15 in r²SCAN+rVV10 and 15 in the LDA) in the others, with PBEsol's between the rest. Optical permittivities and Born charges are by perturbation theory, which VASP doesn't have for meta-GGAs. So each permittivity that is labelled r²SCAN+rVV10 has that functional's structure and forces, but PBEsol's optical part and Born charges on that structure. For fields of 1 MV/cm, the atoms are relaxed at fixed strain under the field's forces on their zero-field Born charges, with the symmetry that the field leaves. Gaps are on a finer mesh through Γ. A hybrid's is for the r²SCAN+rVV10 structure, as PBEsol's gap there plus the hybrid's change from it on a coarse mesh. The dielectric-dependent hybrid is PBE0 with its share of exact exchange set to 1 over PBEsol's mean optical permittivity there.", "definitions": "Permittivities are relative and at fixed strain, for one domain with classical ions at 0 K, and have no part from moving walls, hopping defects or carriers. a, b and c are the conventional axes of the ideal perovskite structure, as this cell deforms them. Where it shears them, values along a, b and c are along the three perpendicular directions that lie nearest to them. A mean is a third of the trace. A numerical range is for every force constant being 0.1 eV/Å² stiffer or softer, and a permittivity is given as over a value where a direction that carries a dipole is too flat to resolve. The permittivity between two fields is the change in electric displacement over the change in field, each applied to the relaxed cell. An axis's soft mode is the lowest transverse vibration that gives at least a tenth of the ions' permittivity along it, or else the one that gives most. Where several give about a tenth, a slight change in the forces can change which that is. A negative frequency is an imaginary one. A polar distortion is one that allows a polarisation which the ions on their ideal sites wouldn't, and may be only a dopant's off-centring. Shifts are from the nearest ideal sites, less the anions' mean shift. Their polarisation has no part from the electrons, and includes that of the atoms that move around a dopant or vacancy, which isn't ferroelectricity. Space groups hold within 0.012 Å, and coordinations are Hoppe's effective ones. A cell's framework is the bonds of the cations on Ti's sites, up to 1.3 times each one's mean length. The cell counts as its phase while it keeps most of the ideal framework's bonds, gains few others, and keeps roughly its shape, so it may be tilted, distorted, or rebuilt around a dopant.", "known_errors": ["Against measurements, where the first method is judged by marks that were set beforehand. In these checks alone, a cell with any polar distortion counts as having a 1/ε of 0, since none of the measured crystals is ferroelectric.", "1/ε of titanates and KTaO₃ at room temperature, in r²SCAN+rVV10, PBEsol and the LDA: 5 values are off by a mean 46%, 61% and 32%, or with signs −43%, −61% and −12% (mark 20%). That misses. Scored again afterwards, with each polar cell's own permittivity: 5 values are off by a mean 36%, 42% and 32%, or with signs −33%, −41% and −12%.", "1/ε of rutile, titanates and BaZrO₃ under 50 K, in r²SCAN+rVV10, PBEsol and the LDA: 6 values are off by a mean 32%, 49% and 31%, or with signs −27%, −49% and −2.7% (mark 20%). That misses.", "1/ε between undoped oxides or their axes, in r²SCAN+rVV10, PBEsol and the LDA: 20 changes are off by 23%, 24% and 26% of their mean size (mark 50%); the sign is right in 20, 20 and 20 of 20 (mark 80%). That passes. Scored again afterwards, with each polar cell's own permittivity: 20 changes are off by 24%, 26% and 26% of their mean size; the sign is right in 20, 19 and 20 of 20.", "1/ε with doping or alloying, in rutile, perovskites and MgO, where Al in rutile has only a sign, in r²SCAN+rVV10, PBEsol and the LDA: 7 changes are off by 132%, 122% and 136% of their mean size (mark 50%); the sign is right in 8, 5 and 7 of 10 (mark 80%). That misses. Scored again afterwards, with each polar cell's own permittivity: 7 changes are off by 62%, 72% and 63% of their mean size; the sign is right in 8, 6 and 7 of 10.", "Whether a crystal, alloy or strained film is ferroelectric when cold, in r²SCAN+rVV10, PBEsol and the LDA: it's right in 17, 15 and 17 of 19 (mark 80%). That passes.", "SrTiO₃'s permittivity between ±1 MV/cm at room temperature, from a fit that is probably extrapolated, and which of two directions in rutile a field lowers more, in r²SCAN+rVV10, PBEsol and the LDA: 1 value is off by 39%, 54% and 17%, or with signs 39%, 54% and 17% (mark 30%); the sign is right in 1, 1 and 1 of 1 (mark 100%). That misses.", "Undoped oxides' soft modes at room temperature, in r²SCAN+rVV10, PBEsol and the LDA: 11 values are off by a mean 17%, 27% and 15%, or with signs −14%, −27% and −9% (mark 15%). That misses.", "Undoped oxides' lattice constants at room temperature, in r²SCAN+rVV10, PBEsol and the LDA: 12 values are off by a mean 0.2%, 0.3% and 1.2%, or with signs −0.2%, −0.3% and −1.2% (mark 0.5%). That passes.", "Undoped oxides' optical permittivity, which for the first method is PBEsol's on its structure, in r²SCAN+rVV10, PBEsol and the LDA: 7 values are off by a mean 15%, 16% and 15%, or with signs 15%, 16% and 15% (mark 10%). That misses.", "Undoped oxides' gaps, mostly optical ones, in HSE06, the dielectric-dependent hybrid, r²SCAN+rVV10, PBEsol and the LDA: 18 values are off by a mean 8%, 6%, 29%, 42% and 40%, or with signs −2.6%, 3.0%, −29%, −42% and −40% (mark 10%); 11 changes are off by 38%, 20%, 38%, 48% and 43% of their mean size (mark 50%); the sign is right in 10, 11, 10, 9 and 10 of 11 (mark 80%). That passes.", "Undoped SrTiO₃ is slightly ferroelectric here in r²SCAN+rVV10 and PBEsol, but not in the LDA, so a change that undoes this can raise its permittivity. The real crystal isn't polar even when cold, because of its ions' quantum motion, which is left out here.", "A ferroelectric cell's permittivity is that of one frozen domain. So a dopant or strain that makes it more polar can lower it here, and yet raise it at room temperature, by bringing the Curie point nearer. No such permittivity has a check against measurements.", "A finer k-mesh moved a soft mode's force constant by up to 0.1 eV/Å² in rutile, anatase and SrTiO₃, which is about 3% of a permittivity of 100, and 30% of one of 1,000. Equivalent axes can differ by as much. Four cases were repeated whole on finer meshes, which moved their gaps by under 1%.", "In the first 63 repeats in Quantum ESPRESSO, with other potentials, PBEsol's 1/ε differed by a median 3%. Soft crystals differed more: KTaO₃'s permittivity was about 330 here and 2,500 there, and BaO's 109 and 75.", "A doped cell is one arrangement, and not an average over them. So the arrangement, and the cell's shape, can decide the sign of a change, and of a trend with the share.", "The learned potential slightly favours polar forms. Of the first 135 cells that were searched again from another seed, two ended lower, by 1 and 4 meV per formula unit. "], "doubts": ["Some of these results are doubtful; see the notes after them."], "static_permittivity_along_a_b_c": {"PBEsol": [48.0, 183, 65.0], "LDA": [43.4, 186, 70.8]}, "mean_static_permittivity": {"PBEsol": 98.8, "LDA": 100}, "principal_static_permittivities": {"PBEsol": [47.2, 63.7, 186], "LDA": [43.3, 70.6, 186]}, "optical_permittivity_along_a_b_c": {"PBEsol": [5.23, 5.43, 5.17], "LDA": [5.27, 5.49, 5.25]}, "along b (the most polarisable axis in PBEsol)": {"static_permittivity's_numerical_range": {"PBEsol": [164, 217], "LDA": [166, 216]}, "permittivity_between_fields_of_±1_MV_per_cm": {"PBEsol": 139, "LDA": 108}, "polarisation_gained_in_each_field_uC_per_cm2": {"PBEsol": [7.05, 17.4], "LDA": [8.9, 10.01]}, "energy_stored_in_each_field_J_per_cm3": {"PBEsol": [2.92, 3.66], "LDA": [3.55, 3.95]}}, "soft_mode_along_a_b_c_per_cm": {"PBEsol": [113, 80, 124], "LDA": [118, 78, 126]}, "its_share_of_the_ions'_permittivity": {"PBEsol": [0.13, 0.79, 0.33], "LDA": [0.1, 0.82, 0.17]}, "the_cell's_lowest_and_highest_optical_vibration_per_cm": {"PBEsol": [37, 3048]}, "gap_eV": {"PBEsol": 1.77, "LDA": 1.72, "HSE06": 3.2, "dielectric-dependent hybrid": 3.38}, "dielectric-dependent_hybrid's_share_of_exact_exchange": 0.188, "space_group": {"r²SCAN+rVV10": "P1, with a polar distortion", "PBEsol": "P1, with a polar distortion", "LDA": "P1, with a polar distortion"}, "a_b_c_A": {"PBEsol": [3.843, 3.901, 3.912], "LDA": [3.809, 3.863, 3.869]}, "angles_deg": {"PBEsol": [89.9, 89.1, 89.9], "LDA": [89.9, 89.1, 90.0]}, "volume_per_formula_unit_A3": {"PBEsol": 58.64, "LDA": 56.93}, "mean_polar_shift_of_Ti_along_a_b_c_A": {"PBEsol": [0.058, 0.028, 0.121], "LDA": [0.055, 0.005, 0.101]}, "polarisation_of_the_ions'_shifts_by_formal_charges_uC_per_cm2": {"PBEsol": 15.3, "LDA": 13.1}, "mean_angle_at_the_anions_that_join_octahedra_deg": {"PBEsol": 170.2, "LDA": 169.8}, "changes": {"from": "perovskite SrTiO₃, stress-free", "1000 over the mean static permittivity": {"PBEsol": 7.0, "LDA": 8.5, "methods_agree_on_the_sign": "yes"}, "the permittivity between fields of ±1 MV/cm along the most polarisable axis": {"PBEsol": -128.0, "LDA": -87.0, "methods_agree_on_the_sign": "yes"}, "the gap, in eV": {"PBEsol": -0.35, "LDA": -0.26, "HSE06": -0.29, "dielectric-dependent hybrid": -0.04, "methods_agree_on_the_sign": "yes"}}, "notes_on_the_results": {"doubts": ["In r²SCAN+rVV10 a vibration that carries a dipole is so soft that the static permittivity along b (the most polarisable axis in PBEsol) is uncertain by more than 20%.", "In r²SCAN+rVV10 and PBEsol a field of 1 MV/cm seems to switch the cell to another polarisation or form, which may even lie slightly lower, so the permittivity between the fields includes that jump, and may not be reversible.", "In r²SCAN+rVV10, PBEsol and the LDA the cell is polar, so its permittivity may be a frozen ferroelectric's, and far from that at room temperature."]}, "run_times": ["a search with the learned potential PET-MAD (21 atoms): 164 s on 16 vCPUs (AMD EPYC).", "a search with the learned potential PET-MAD (21 atoms): 200 s on 32 vCPUs (AMD EPYC).", "PBEsol relaxation in VASP, 7 runs (21 atoms): 197 to 375 s each on 16 vCPUs (AMD EPYC, Intel Xeon).", "PBEsol forces on displaced atoms in VASP, 8 runs (21 atoms): 520 to 858 s each on 16 vCPUs (AMD EPYC, Intel Xeon).", "r²SCAN+rVV10 relaxation in VASP, 2 runs (21 atoms): 501 to 1,312 s each on 16 vCPUs (AMD EPYC).", "PBEsol permittivity and Born charges by perturbation theory in VASP, 2 runs (21 atoms): 533 to 717 s each on 16 vCPUs (AMD EPYC).", "r²SCAN+rVV10 forces on displaced atoms in VASP, 7 runs (21 atoms): 498 to 993 s each on 16 vCPUs (AMD EPYC).", "r²SCAN+rVV10 relaxation under constant forces in VASP, 6 runs (21 atoms): 925 to 1,319 s each on 16 vCPUs (AMD EPYC).", "r²SCAN+rVV10 levels on a fine mesh in VASP (21 atoms): 473 s on 16 vCPUs (AMD EPYC).", "PBEsol relaxation under constant forces in VASP, 2 runs (21 atoms): 347 to 485 s each on 16 vCPUs (AMD EPYC).", "PBEsol levels on a fine mesh in VASP, 2 runs (21 atoms): 112 to 187 s each on 16 vCPUs (AMD EPYC, Intel Xeon).", "LDA relaxation in VASP (21 atoms): 247 s on 16 vCPUs (Intel Xeon).", "LDA forces on displaced atoms in VASP, 3 runs (21 atoms): 374 to 582 s each on 16 vCPUs (AMD EPYC, Intel Xeon).", "LDA permittivity and Born charges by perturbation theory in VASP (21 atoms): 427 s on 16 vCPUs (AMD EPYC).", "LDA relaxation under constant forces in VASP, 2 runs (21 atoms): 280 to 282 s each on 16 vCPUs (AMD EPYC).", "LDA levels on a fine mesh in VASP (21 atoms): 200 s on 16 vCPUs (AMD EPYC).", "HSE06 single point in VASP (21 atoms): 316 s on 32 vCPUs (AMD EPYC).", "dielectric-dependent hybrid single point in VASP (21 atoms): 404 s on 32 vCPUs (AMD EPYC)."]}